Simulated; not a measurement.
{"film": "amorphous In–Ga–Zn oxide (In:Ga:Zn = 2:1:2)", "atoms_in_a_cell": {"In": 28, "Ga": 14, "Zn": 28, "O": 91}, "method": "Plane-wave PAW calculations in our DFT code, on periodic amorphous cells of about 72 metal atoms, which a learned potential quenched and r²SCAN relaxed. The other methods are single points there, and the nuclei are at rest. DD-PBE0 has 1/ε∞ of exact exchange, and HISS is a double range-separated hybrid. DD-RSH-CAM has Thomas and Fermi's range here, counting the d shells, which isn't fitted to ε(q) as the published method's is. In the gaps that share is 0.265 and that range 1.28 Å⁻¹, while for ε∞ DD-PBE0's share is 1.11 over r²SCAN's ε∞ of the cell. The structures are from the one k-point (¼, ¼, ¼), and the levels and masses from a 2×2×2 mesh that includes Γ. Permittivities are by perturbation theory, with the field on a shifted 2×2×2 mesh. The middle of the smooth cutoff is at 540 eV, or 510 in the hybrids and 570 in TASK, and the ageing's trials were at 330.", "film's_making": "The film is modelled by 7 cubic, periodic and stoichiometric cells of 161 atoms, with no surface and no hydrogen of their own. A learned potential cooled each from a melt, at 10 K/ps from 1,900 to 700 K, at no pressure. 1 more of this film's cells was dropped for beginning to crystallise. r²SCAN relaxed the cells to zero pressure, though a cube keeps a shear stress of about 1 GPa, and aged them: it put a vacancy (neutral, and +2) or a proton at each O, or a hydride beside each metal atom, relaxed, undid that and relaxed again, and kept any form that was over 0.04 eV lower with no O–O or metal–metal bond. A wider search can still find lower ones. A sputtered or ALD film isn't made so, and its structure may differ.", "definitions": "The gap is from the highest filled level to the lowest empty one. The former is a localised tail state, so it isn't a Tauc gap. An edge's zero is the electrostatic potential within 0.5 Å of the O nuclei, less the free atom's, as a mean. It depends on the PAW datasets, so only changes between films in one method mean anything. Those aren't band offsets, since the zero moves with O's neighbours, as a core level does. The mass is the mean of three at the conduction band's minimum, with no carriers. The ions' part is harmonic and at fixed strain, and one soft mode can raise it greatly, so a film's is its cells' median. A metal atom is bonded to each O within 2.65 Å for In, 2.4 for Ga and 2.5 for Zn. The number of atoms that a state is spread over is the inverse of the sum of their shares' squares. Bragg strength is the mean of the three largest |⟨exp(ik·r)⟩|², and crystal-like atoms are counted by Steinhardt's q₆, each for the more ordered of the cations and the anions. A cell that passed 0.35 or 25% was dropped.", "known_errors": "In one cell of InGaZnO₄, Γ alone gave gaps within 0.05 eV (1.1%) of this mesh's in r²SCAN, TASK, HSE06, PBE0, DD-RSH-CAM and G₀W₀, and finer meshes raised r²SCAN's ε∞ by 0.4%. G₀W₀'s gap there, at Γ, was 21% wider from HSE06 than from r²SCAN. Before any ageing, eight cells of InGaZnO₄ that were three times as large had mean gaps at Γ 11 ± 4% narrower in r²SCAN and 7 ± 2% in HSE06 than eight of this size (with standard errors). So the gap isn't converged in size, probably since a larger cell holds a deeper tail state. In r²SCAN those cells were 1.3 ± 0.8% denser, and their mean bonds 0.1 to 0.2% longer. For ten cells drawn at random across the films, r²SCAN in VASP (at 600 eV, with its own PAW datasets) gave gaps at Γ 1.2 to 2.7% narrower than our DFT code's, and pressures of 0.8 to 1.1 GPa, which our DFT code's stiffnesses turn into 0.8 to 1.2% more volume. With harder datasets, at 750 eV and Γ alone, one of them had −0.6 GPa.", "lab_check": "Against measured films, r²SCAN's densities of InGaZnO₄, In₂O₃ and Ga₂O₃ were 2.3% off and the peaks of six bond lengths 0.9% (root mean squares), within our bars of 5 and 2%. Ten measured gaps, of eight compositions from In:Ga:Zn 1:0:1 to Ga₂O₃, were compared with the nearest of ours. On average HSE06's were 21% too narrow, which misses our bar of 15%, r²SCAN's 56%, TASK's 25% and those of G₀W₀ on r²SCAN 6%, while HISS's were 8% too wide, DD-PBE0's 9% and DD-RSH-CAM's 34%. A measured gap is an extrapolated onset, which leaves out the tail states that set these. HSE06's changes with composition were off by 18% of the measured changes (0.14 eV), within our bar of 50%. With no bar set, for InGaZnO₄ and Ga₂O₃ the root of DD-PBE0's ε∞ was 3 to 5% under the refractive index at 620 to 980 nm, and that ε∞ with the ions' part was 1 and 10% over the static permittivity. The masses and edges weren't checked.", "cell": 1, "structure_in_r²SCAN": {"cube's_side_Å": 12.7405, "positions_Å": ["In 4.864 3.001 5.732", "In 4.844 4.291 1.428", "In 12.577 3.415 2.912", "In 6.278 9.134 11.969", "In 0.193 10.686 1.978", "In 10.165 0.024 2.217", "In 4.025 11.384 8.499", "In 6.219 9.449 3.333", "In 0.189 8.030 12.459", "In 8.213 1.449 5.284", "In 5.738 6.209 5.909", "In 1.617 6.243 9.487", "In 11.706 1.506 9.170", "In 7.715 6.447 1.310", "In 8.538 7.946 5.849", "In 5.867 0.634 1.897", "In 2.791 2.501 3.406", "In 11.044 5.368 0.773", "In 9.619 8.951 2.198", "In 11.881 11.141 7.088", "In 5.482 12.110 5.219", "In 3.000 5.970 3.455", "In 2.722 10.825 12.132", "In 11.156 7.696 8.457", "In 1.932 11.118 5.580", "In 1.657 4.794 0.676", "In 9.678 7.729 11.646", "In 1.666 1.303 6.876", "Ga 3.256 1.423 0.324", "Ga 5.705 4.036 8.713", "Ga 9.760 4.151 3.370", "Ga 8.738 12.727 10.120", "Ga 6.649 3.825 3.440", "Ga 8.341 2.527 1.127", "Ga 8.796 4.242 11.336", "Ga 8.089 11.673 0.264", "Ga 6.464 0.958 8.317", "Ga 11.032 6.073 5.466", "Ga 12.736 4.225 7.860", "Ga 3.266 8.460 7.271", "Ga 5.285 7.252 9.127", "Ga 8.461 11.213 7.412", "Zn 12.734 9.797 10.185", "Zn 3.578 4.040 11.137", "Zn 3.163 8.498 10.537", "Zn 12.641 0.353 4.105", "Zn 8.992 11.042 4.648", "Zn 11.363 2.357 12.602", "Zn 6.008 2.572 11.607", "Zn 6.224 5.882 11.462", "Zn 6.139 9.327 6.514", "Zn 2.850 9.110 3.518", "Zn 0.461 12.725 12.174", "Zn 8.115 9.264 9.527", "Zn 11.543 9.255 4.481", "Zn 8.843 2.882 8.448", "Zn 10.690 10.938 12.292", "Zn 1.101 2.820 10.613", "Zn 12.682 7.081 2.877", "Zn 8.267 6.114 8.801", "Zn 3.356 12.036 3.010", "Zn 4.255 7.732 0.947", "Zn 8.334 4.539 6.024", "Zn 11.164 2.864 5.900", "Zn 11.369 5.024 10.393", "Zn 2.852 5.317 6.835", "Zn 1.247 12.286 9.271", "Zn 3.579 1.456 9.690", "Zn 1.088 7.941 5.628", "Zn 5.592 12.421 11.305", "O 4.455 8.568 2.681", "O 3.426 5.982 1.389", "O 1.931 7.181 7.320", "O 10.954 2.742 4.016", "O 5.013 7.689 7.349", "O 2.824 2.550 5.632", "O 7.672 6.178 6.955", "O 7.576 8.504 2.090", "O 12.604 3.657 0.812", "O 9.012 4.401 1.619", "O 1.884 10.805 3.293", "O 5.111 1.116 12.603", "O 11.610 11.707 3.367", "O 8.345 9.300 11.636", "O 9.261 2.864 6.525", "O 12.139 7.307 4.752", "O 5.984 7.240 0.096", "O 8.172 5.906 11.891", "O 3.798 1.010 2.244", "O 5.227 4.392 12.152", "O 9.389 10.881 1.360", "O 11.892 11.998 0.661", "O 0.372 6.472 1.070", "O 2.197 11.891 7.599", "O 10.516 4.012 11.900", "O 1.332 9.616 0.550", "O 1.788 4.532 8.166", "O 3.929 11.833 10.567", "O 7.036 10.649 4.883", "O 6.251 8.570 9.922", "O 4.660 0.723 8.219", "O 12.474 2.339 7.220", "O 11.759 8.939 2.450", "O 9.437 5.493 4.699", "O 6.494 2.732 1.836", "O 0.903 1.644 3.215", "O 0.381 12.641 5.874", "O 0.148 9.833 5.724", "O 7.866 2.838 12.036", "O 12.430 1.476 11.265", "O 6.517 4.342 5.253", "O 9.126 4.497 9.511", "O 2.212 12.602 0.364", "O 3.718 6.691 9.915", "O 4.867 3.045 9.979", "O 10.130 1.871 1.272", "O 7.578 0.107 7.057", "O 12.278 6.020 8.881", "O 11.883 4.700 6.287", "O 8.988 0.071 3.979", "O 3.755 6.008 5.307", "O 11.374 5.198 2.868", "O 1.713 1.470 8.993", "O 1.688 4.394 3.104", "O 11.419 6.531 11.671", "O 1.717 7.566 3.687", "O 7.840 0.507 1.260", "O 5.352 11.572 2.963", "O 11.364 9.282 11.649", "O 9.337 12.234 11.759", "O 12.249 3.515 9.549", "O 1.061 11.241 10.857", "O 10.271 7.245 6.693", "O 9.954 11.293 6.372", "O 1.796 4.802 11.225", "O 7.940 9.381 7.360", "O 6.074 1.400 5.075", "O 4.571 3.678 3.581", "O 8.708 11.133 9.211", "O 4.039 9.136 12.170", "O 5.255 10.917 6.948", "O 3.344 9.415 8.828", "O 6.331 5.674 9.458", "O 8.285 3.008 3.799", "O 6.568 7.969 5.035", "O 3.427 12.448 4.961", "O 11.986 9.513 8.488", "O 4.711 4.515 7.265", "O 6.925 0.507 10.083", "O 2.782 2.131 11.368", "O 9.575 9.162 4.345", "O 6.357 5.413 2.472", "O 9.731 7.179 1.043", "O 6.399 11.149 12.564", "O 6.896 2.770 8.064", "O 9.333 7.603 9.509", "O 9.637 1.389 9.356", "O 3.046 3.184 1.064", "O 1.224 8.065 10.609", "O 2.938 9.251 5.644", "O 12.088 12.292 8.774"], "greatest_shear_stress_from_being_held_cubic_GPa": 1.6}, "network_in_r²SCAN": {"percent_of_atoms_by_their_number_of_bonds": {"In": {"4": 7, "5": 57, "6": 32, "7": 4}, "Ga": {"4": 64, "5": 36}, "Zn": {"3": 4, "4": 75, "5": 21}, "O": {"3": 41, "4": 59}}, "bonds'_quartiles_Å": {"In–O": [2.11, 2.15, 2.211], "Ga–O": [1.839, 1.88, 1.916], "Zn–O": [1.94, 1.987, 2.05]}, "percent_of_linked_polyhedra_that_share": {"a corner": 80, "an edge": 20, "a face": 0}, "radius_of_a_cell's_widest_void_to_the_nuclei_Å": 2.4, "Bragg_strength": 0.22, "percent_of_crystal-like_atoms": 4, "mean_Bader_charges_e": {"In": 1.93, "Ga": 1.94, "Zn": 1.3, "O": -1.29}}, "edge_states_in_HSE06": {"highest_filled": {"atoms_that_it_is_spread_over": 34, "percent_on": {"In": 2, "Ga": 1, "Zn": 14, "O": 83}}, "lowest_empty": {"atoms_that_it_is_spread_over": 143, "percent_on": {"In": 27, "Ga": 7, "Zn": 17, "O": 50}}}, "warnings_on_these_values": ["permittivities: soft_polar_mode"], "values": {"gap, in eV": {"r²SCAN": 1.28, "TASK": 2.22, "HSE06": 2.4, "HISS": 3.3, "DD-PBE0": 3.24, "DD-RSH-CAM": 4.05, "G₀W₀ on r²SCAN": 2.78}, "valence edge against a reference at the O atoms, in eV": {"r²SCAN": -10.22, "TASK": -10.72, "HSE06": -11.06, "HISS": -12.07, "DD-PBE0": -11.58, "DD-RSH-CAM": -12.43}, "conduction edge against a reference at the O atoms, in eV": {"r²SCAN": -8.94, "TASK": -8.5, "HSE06": -8.66, "HISS": -8.77, "DD-PBE0": -8.35, "DD-RSH-CAM": -8.38}, "electron's effective mass, in m₀": {"r²SCAN": 0.223, "TASK": 0.277, "HSE06": 0.25}, "optical permittivity ε∞": {"r²SCAN": 4.18, "DD-PBE0": 3.75}, "ions' part of the static permittivity": {"r²SCAN": 9.4}, "density, in g/cm³": {"r²SCAN": 6.0}, "mean In–O bond, in Å": {"r²SCAN": 2.172}, "mean Ga–O bond, in Å": {"r²SCAN": 1.892}, "mean Zn–O bond, in Å": {"r²SCAN": 2.005}, "mean number of bonds of In": {"r²SCAN": 5.32}, "mean number of bonds of Ga": {"r²SCAN": 4.36}, "mean number of bonds of Zn": {"r²SCAN": 4.18}, "mean number of bonds of O": {"r²SCAN": 3.59}}, "ageing_in_r²SCAN": {"trials": 343, "of_which_lowered_the_cell": 0, "lower_forms_taken": 0, "each_cell's_fall_in_energy_eV": [0.0], "like_trials_afterwards_at_random_sites": 24, "falls_of_over_0.04_eV_in_those": []}, "note_on_the_runs": "A run of the ageing, or of its test, holds dozens to hundreds of relaxations, of which only the longest gives the steps and atoms below. A figure in a warning there is one run's.", "run_times": ["anneals by molecular dynamics, and relaxations with a learned potential, and not DFT, 7 runs (161 atoms): 127 to 1,100 s each on one shared H100.", "r²SCAN relaxation of the atoms and the volume, in our DFT code (161 atoms): 10 s on one H200.", "r²SCAN relaxations that age the cell, in our DFT code (160 atoms): 1,164 s on one H200.", "permittivities by perturbation theory, in r²SCAN and then DD-PBE0, in our DFT code (161 atoms): 176 s on one H200.", "single points in r²SCAN, TASK, HSE06, HISS, DD-PBE0, DD-RSH-CAM, with the search for lower states, in our DFT code (161 atoms): 193 s on one H200.", "G₀W₀ on r²SCAN, in our DFT code (161 atoms): 37 s on one H200.", "effective masses by perturbation theory, in r²SCAN, TASK and HSE06, in our DFT code (161 atoms): 26 s on one H200.", "r²SCAN relaxations that test the cell's ageing, in our DFT code (162 atoms): 84 s on one H200."]}